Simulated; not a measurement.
{"formula": "MgCrV(PO4)2F2", "space_group": "P-1", "property": "Bader charges", "method": {"name": "r²SCAN+U (U = 1 eV on Cr and 1 eV on V), with Bader's analysis of the density", "program": "our DFT code", "known_error": "In our tests on over 100 crystals, our DFT code's and VASP's mean charges of an element differed by 0.01 e in the median, and by about 0.3 e at most, in perchlorates, where our DFT code's match a calculation with all the electrons."}, "notes": ["A Bader charge is not an oxidation state: in a salt it's usually smaller, and in an alloy it also counts how the atoms share the space.", "Our own script averages the atoms' charges, and gives any maximum of the density on a bond between two like atoms of a non-metal or metalloid to those atoms.", "The remaining notes are on the crystal's structure and ground state.", "In our tests on oxides, the gap in r²SCAN with a U missed measured ones by 0.5 eV on average, and was about as often too wide as too narrow.", "r²SCAN+U can choose the wrong magnetic order, or give one to a crystal that really has none."], "values": {"mean_charges_e": {"Mg": 1.78, "Cr": 1.97, "V": 2.11, "P": 3.9, "O": -1.51, "F": -0.78}, "mean_basin_volumes_Å3": {"Mg": 4.6, "Cr": 7.8, "V": 8.1, "P": 2.8, "O": 15.3, "F": 13.0}}, "structure": {"cell": {"a": 5.087, "b": 5.384, "c": 7.277, "alpha": 110.87, "beta": 108.65, "gamma": 91.8}, "sites": [["Mg", "1a", 0, 0, 0], ["Cr", "1c", 0, 0.5, 0], ["V", "1f", 0.5, 0, 0.5], ["P", "2i", 0.3834, 0.6038, 0.7453], ["O", "2i", 0.1791, 0.6812, 0.8688], ["O", "2i", 0.3095, 0.3103, 0.0897], ["O", "2i", 0.3231, 0.3014, 0.6261], ["O", "2i", 0.3466, 0.769, 0.6112], ["F", "2i", 0.1443, 0.8538, 0.2311]], "relaxed_in": "r²SCAN+U (U = 1 eV on Cr and 1 eV on V)", "starting_structure": "a calculated one from the Materials Project"}, "ground_state": {"method": "r²SCAN+U", "program": "our DFT code", "energy_above_hull_meV_per_atom": 39, "magnetic_order": "antiferromagnetic"}, "run_times": {"this_property": ["Our DFT code, r²SCAN+U single point with Bader charges (30 atoms, 120 k-points, spin-polarised): 98 s on 16 vCPUs (AMD EPYC)."]}}